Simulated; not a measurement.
{"formula": "Ba3Pd2As4", "space_group": "C2/m", "property": "electric field gradients and quadrupole couplings", "method": {"name": "r²SCAN+rVV10", "program": "dft", "known_error": "In our tests on 74 crystals, 83 quadrupole couplings of various elements lay typically 10% from the measured ones, and within 25% four times in five, though small ones can be far off."}, "notes": ["The gradients are for atoms at rest. Vzz is the tensor's principal value of largest size. A coupling is the size of eQVzz/h, for the isotope's tabulated quadrupole moment Q (Stone, IAEA, INDC(NDS)-0833, 2021). A site's number counts its element's sites in the structure's order."], "caution": "Some of these results are doubtful; see the notes after them.", "values": {"sites": {"Ba1": {"Vzz_1e21_V_per_m2": -3.91, "asymmetry": 0.29, "isotope": "137Ba", "quadrupole_coupling_size_MHz": 22.3, "highest_NQR_line_MHz": 11.3}, "Ba2": {"Vzz_1e21_V_per_m2": -4.49, "asymmetry": 0.31, "isotope": "137Ba", "quadrupole_coupling_size_MHz": 25.6, "highest_NQR_line_MHz": 13.0}, "Pd": {"Vzz_1e21_V_per_m2": null}, "As1": {"Vzz_1e21_V_per_m2": 21.7, "asymmetry": 0.74, "Vzz_axis": "towards a neighbouring As", "isotope": "75As", "quadrupole_coupling_size_MHz": 163, "highest_NQR_line_MHz": 88.8}, "As2": {"Vzz_1e21_V_per_m2": 26.8, "asymmetry": 0.69, "Vzz_axis": "along b", "isotope": "75As", "quadrupole_coupling_size_MHz": 202, "highest_NQR_line_MHz": 108}}}, "structure": {"cell": {"a": 12.034, "b": 4.448, "c": 8.836, "beta": 96.34}, "sites": [["Ba", "2a", 0, 0, 0], ["Ba", "4i", 0.3363, 0, 0.3347], ["Pd", "4i", 0.3873, 0, 0.7187], ["As", "4i", 0.0546, 0, 0.3846], ["As", "4i", 0.2831, 0, 0.9422]], "relaxed_in": "r²SCAN+rVV10", "starting_structure": "a calculated one from the Alexandria database"}, "ground_state": {"method": "r²SCAN+rVV10", "program": "dft", "energy_above_hull_meV_per_atom": 0, "magnetic_order": "none"}, "notes_on_the_results": {"notes": ["In 10²¹ V/m², Vzz comes out as +8.96 (asymmetry 0.04) at Pd. That isn't given as a value, since it's what is left of large parts that cancel, on which our codes have disagreed.", "By Löwdin's projections, As1's p orbital along the axis of Vzz holds 0.99 electrons, and the two across it 1.35 each on average; As2's p orbital along the axis of Vzz holds 0.92 electrons, and the two across it 1.31 each on average. These counts move charge from anions to cations, so they compare only between sites with like neighbours, and to about 0.03 electron. In our tests such counts followed large changes of a gradient, but not always those of about 10%.", "At Ba1 and Ba2, a coarser mesh of k-points may change the gradient by up to a quarter, or by 0.04 × 10²¹ V/m² where it is small."]}, "run_times": {"this_property": ["r²SCAN+rVV10 single point with electric field gradients, 2 runs (9 atoms): 22 s (810 k-points) and 35 s (1,728 k-points) on 16 vCPUs (AMD EPYC).", "r²SCAN+rVV10 single point (9 atoms, 384 k-points): 19 s on 16 vCPUs (AMD EPYC).", "Together these used 20 vCPU-minutes."]}}